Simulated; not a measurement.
{"formula": "La2GaN3", "space_group": "C2/c", "property": "surface energy and band edges", "of": {"face": "(0 1 0)", "termination": "2 La, with 2 N at 0.32 Å beneath it as cut"}, "method": {"name": "r²SCAN on a slab, with HSE06 for the band edges that are marked so", "program": "dft", "known_error": "In our tests on ten faces, ionisation energies were on average 0.4 eV off in HSE06 and 0.8 in r²SCAN, and up to 1.1 and 1.7 too low (MgO), and seven faces' affinities 0.3 and 0.4 eV off on average, and up to 0.9 and 1.2; the surface energy is untested."}, "notes": ["The band edges are the crystal's own, and leave out the face's states in the gap.", "The cut breaks 17.5 La–N (2.49 to 2.76 Å) bonds per nm², for the two new faces together.", "The slab is bare and stoichiometric. A learned potential (PET-OMat) chose its cut and starting positions, from which r²SCAN relaxed it, with its middle held. A reconstruction may have been missed.", "The remaining notes are on the crystal's structure and ground state.", "The gap in r²SCAN is typically 20 to 30% too narrow, by our tests."], "caution": "Some of these results are doubtful; see the notes after them.", "structure": {"cell": {"a": 5.714, "b": 10.932, "c": 11.993, "beta": 93.48}, "sites": [["La", "8f", 0.2391, 0.1053, 0.4252], ["La", "8f", 0.2395, 0.2068, 0.8491], ["Ga", "8f", 0.2308, 0.4985, 0.3372], ["N", "4e", 0, 0.5982, 0.25], ["N", "4e", 0, 0.9926, 0.25], ["N", "8f", 0.1741, 0.3229, 0.3703], ["N", "8f", 0.2176, 0.1005, 0.0286]], "relaxed_in": "r²SCAN", "starting_structure": "a calculated one from the Materials Project", "slab": {"atoms": 72, "thickness_A": 16.4, "surface_cell": {"a": 5.71, "b": 11.99, "gamma": 86.5}}}, "values": {"surface_energy_J_per_m2": 1.09, "ionisation_energy_eV": 2.43, "electron_affinity_eV": 0.35, "ionisation_energy_hse06_eV": 2.74, "electron_affinity_hse06_eV": 0.12, "gap_at_face_eV": 1.01, "filled_surface_states_above_valence_top_eV": 0.21, "empty_surface_states_below_conduction_bottom_eV": 0.86, "tensile_surface_stress_averaged_over_directions_N_per_m": 2.3, "outer_atoms_move_out_from_slab_middle_A": {"La": -0.11}}, "ground_state": {"method": "r²SCAN", "program": "dft", "energy_above_hull_meV_per_atom": 0, "magnetic_order": "none"}, "notes_on_the_results": {"notes": ["The lowest of the face's empty states lies only 1.21 eV under the vacuum level, and so may reach well outside the face.", "Another cut of this face gives 1.14 J/m²."]}, "run_times": {"this_property": ["The learned potential PET-OMat, first guess at the structure, which DFT may not use (24 atoms): 13 s on 4 vCPUs (AMD EPYC).", "The learned potential PET-OMat, screening and relaxations of candidate slabs, 4 runs: from 64 s (at most 128 atoms, 1 face) to 6.9 min (at most 128 atoms, 16 faces) on 16 vCPUs, summing to 15 min.", "r²SCAN relaxation in a fixed cell, 8 runs (cell with vacuum): from 17 s (24 atoms, 9 k-points, 7 steps) to 2.4 min (144 atoms, 4 k-points, 6 steps) on 16 vCPUs (AMD EPYC), summing to 6.5 min.", "r²SCAN single point, 11 runs (cell with vacuum): from 10 s (24 atoms, 16 k-points) to 85 s (144 atoms, 4 k-points) on 16 vCPUs (AMD EPYC), summing to 5.4 min.", "r²SCAN single point, 4 runs (24 atoms): from 16 s (6 k-points, cell with vacuum) to 28 s (40 k-points) on 4 vCPUs (AMD EPYC), summing to 92 s.", "r²SCAN single point with band energies, 4 runs (cell with vacuum): from 48 s (48 atoms, 16 k-points, bands at 29 k-points) to 2.7 min (144 atoms, 4 k-points, bands at 12 k-points) on 16 vCPUs (AMD EPYC), summing to 6.0 min.", "r²SCAN single point with band energies, 2 runs (24 atoms, bands at 1 k-point): 17 s (30 k-points) and 17 s (24 k-points) on 4 vCPUs (AMD EPYC).", "HSE06 single point with band energies (24 atoms, 30 k-points, bands at 3 k-points): 36 s on 16 vCPUs (AMD EPYC).", "HSE06 single point, 4 runs (cell with vacuum): from 27 s (24 atoms, 6 k-points) to 2.3 min (96 atoms, 2 k-points) on 16 vCPUs (AMD EPYC), summing to 6.0 min.", "Together these used 11 vCPU-hours.", "These runs were for 4 cuts of its faces together."]}}